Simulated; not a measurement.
{"formula": "PtAu2Sn2Sb2", "space_group": "C2/m", "property": "orbital make-up of the electronic states", "method": {"name": "r²SCAN, with Löwdin's projections of the states", "program": "our DFT code", "known_error": "In our tests on 61 crystals, our DFT code and VASP agreed within 0.05 eV on a centre and 1 point on a share nine times in ten, but another choice of orbitals often changes a share by 10 to 60% of itself, and typically moves a centre by 0.1 eV, or by 0.3 for an early metal's d and 0.7 for a metal's p."}, "notes": ["Our DFT code projects the states on free atoms' orbitals, made orthogonal by Löwdin's method, and our own script averages over energy, so counts and shares are approximate.", "A shell's centre is the mean energy of the middle 80% of its filled states, over all its element's atoms, and its marks are the means around their 10% and 90% points. Its count includes its share of the bonds, so a formally empty shell has one too.", "Energies are from the Fermi level, and states are counted down to −12 eV, or −17 for Sn 5s, Sn 5p, Sb 5s and Sb 5p. A shell may have gaps between its marks, so its centre is a mean and needn't be a level. Weight in a distant band can pull a mark far out, and the centre too.", "Densities of states are of both spins, and are converged to about 5%, except beside narrow peaks and in dips. Those at the Fermi level are averaged over about 0.1 eV, so beside a steep edge they take in its tail.", "The rest of the states lies in shells that aren't named, such as most elements' outer s, or in no orbital, as between the atoms. Most metals' empty p shells aren't projected on, so their neighbours' counts and shares take in part of that weight."], "values": {"filled_shells": {"Pt 5d": {"electrons_per_atom": 9.0, "centre_eV": -3.97, "lower_mark_eV": -6.0, "upper_mark_eV": -2.2}, "Au 5d": {"electrons_per_atom": 9.6, "centre_eV": -5.24, "lower_mark_eV": -6.4, "upper_mark_eV": -3.6}, "Sn 5s": {"electrons_per_atom": 1.7, "centre_eV": -7.23, "lower_mark_eV": -9.7, "upper_mark_eV": -1.9}, "Sn 5p": {"electrons_per_atom": 2.5, "centre_eV": -3.63, "lower_mark_eV": -7.6, "upper_mark_eV": -0.6}, "Sb 5s": {"electrons_per_atom": 1.8, "centre_eV": -9.58, "lower_mark_eV": -11.5, "upper_mark_eV": -3.3}, "Sb 5p": {"electrons_per_atom": 3.4, "centre_eV": -3.55, "lower_mark_eV": -6.9, "upper_mark_eV": -0.8}}, "states_at_the_fermi_level_per_eV_per_atom": 0.44, "mean_states_per_eV_per_atom_in_ranges_from_the_fermi_level": {"−1.5 to 0 eV": 0.4, "−0.3 to 0 eV": 0.4, "0 to 0.3 eV": 0.39, "0 to 1.5 eV": 0.4}, "shares_at_the_fermi_level_percent": {"Sb 5p": 33, "Sn 5p": 31, "Pt 5d": 9, "Au 5d": 7, "Sn 5s": 6, "Sb 5s": 5, "the rest": 9}, "states_at_the_fermi_level_per_eV_per_atom_of_its_element": {"Pt 5d": 0.27, "Au 5d": 0.11, "Sn 5s": 0.086, "Sn 5p": 0.49, "Sb 5s": 0.078, "Sb 5p": 0.5}}, "structure": {"cell": {"a": 12.838, "b": 4.296, "c": 7.016, "beta": 122.46}, "sites": [["Pt", "2a", 0, 0, 0], ["Au", "4i", 0.2702, 0, 0.285], ["Sn", "4i", 0.373, 0, 0.0255], ["Sb", "4i", 0.1028, 0, 0.4525]], "relaxed_in": "r²SCAN", "starting_structure": "a calculated one from the Alexandria database"}, "ground_state": {"method": "r²SCAN", "program": "our DFT code", "energy_above_hull_meV_per_atom": 77, "magnetic_order": "none"}, "notes_on_the_results": {"notes": ["Within 1.5 eV of the Fermi level the density of states, per eV and atom and averaged over about 0.1 eV, is highest (0.47) at the lower end of that range. Within 1.5 eV of the Fermi level it is lowest (0.30) at −0.45 eV.", "These states are calculated without spin–orbit coupling, which would split Au 5d, Pt 5d, Sb 5p and Sn 5p."]}, "run_times": {"this_property": ["Our DFT code, r²SCAN single point with density of states (7 atoms, 10×10×10 k-mesh, 18×18×18 k-mesh for the density of states): 77 s on 16 vCPUs (AMD EPYC)."]}}